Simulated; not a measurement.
{"formula": "Rb2HgTeO4", "space_group": "I-4", "property": "orbital make-up of the electronic states", "method": {"name": "r²SCAN+rVV10, with Löwdin's projections of the states", "program": "our DFT code", "known_error": "In our tests on 61 crystals, our DFT code and VASP agreed within 0.05 eV on a centre and 1 point on a share nine times in ten, but another choice of orbitals often changes a share by 10 to 60% of itself, and typically moves a centre by 0.1 eV, or by 0.3 for an early metal's d and 0.7 for a metal's p."}, "notes": ["Our DFT code projects the states on free atoms' orbitals, made orthogonal by Löwdin's method, and our own script averages over energy, so counts and shares are approximate.", "A shell's centre is the mean energy of the middle 80% of its filled states, over all its element's atoms, and its marks are the means around their 10% and 90% points. Its count includes its share of the bonds, so a formally empty shell has one too.", "What a shell has below the lowest energy that is counted, as in the 2s bands of N, O and F, is left out, so its count can be short.", "Energies are from the valence-band top, and states are counted down to −12 eV, or −17 for Rb 4p, Hg 5d and Te 5s. A shell may have gaps between its marks, so its centre is a mean and needn't be a level. Weight in a distant band can pull a mark far out, and the centre too.", "The shares of the highest filled and the lowest empty state are means over any states that are degenerate with them. Those within 0.3 eV can differ, since a flatter band nearby can outweigh that state.", "These states are calculated without spin–orbit coupling, which would split Hg 5d, Rb 4p and Te 5p.", "The remaining notes are on the crystal's structure and ground state.", "The gap in r²SCAN+rVV10 is typically 20 to 30% too narrow, by our tests."], "caution": "Some of these results are doubtful; see the notes after them.", "structure": {"cell": {"a": 7.31, "c": 7.339}, "sites": [["Rb", "2a", 0, 0, 0], ["Rb", "2c", 0, 0.5, 0.25], ["Hg", "2b", 0, 0, 0.5], ["Te", "2d", 0, 0.5, 0.75], ["O", "8g", 0.118, 0.3379, 0.8981]], "relaxed_in": "r²SCAN+rVV10", "starting_structure": "a calculated one from the Alexandria database"}, "values": {"filled_shells": {"Rb 4p": {"electrons_per_atom": 6.0, "centre_eV": -9.52, "lower_mark_eV": -9.9, "upper_mark_eV": -8.9}, "Hg 5d": {"electrons_per_atom": 10.0, "centre_eV": -4.29, "lower_mark_eV": -4.5, "upper_mark_eV": -4.1}, "Te 5s": {"electrons_per_atom": 0.7, "centre_eV": -8.41, "lower_mark_eV": -9.4, "upper_mark_eV": -8.1}, "Te 5p": {"electrons_per_atom": 1.4, "centre_eV": -4.46, "lower_mark_eV": -4.7, "upper_mark_eV": -3.6}, "O 2p": {"electrons_per_atom": 5.0, "centre_eV": -2.19, "lower_mark_eV": -5.1, "upper_mark_eV": -1.1}}, "shares_within_0.3_eV_of_the_valence_band_top_percent": {"O 2p": 37, "Te 5p": 1, "the rest": 62}, "shares_within_0.3_eV_of_the_conduction_band_bottom_percent": {"O 2p": 37, "Te 5s": 24, "the rest": 39}, "shares_of_the_highest_filled_state_percent": {"O 2p": 37, "the rest": 62}, "shares_of_the_lowest_empty_state_percent": {"O 2p": 34, "Te 5s": 20, "the rest": 46}}, "ground_state": {"method": "r²SCAN+rVV10", "program": "our DFT code", "energy_above_hull_meV_per_atom": 154, "magnetic_order": "none"}, "notes_on_the_results": {"notes": ["The highest energy at which Rb 4p holds most of the states is −9.05 eV, and the next band begins 0.55 eV above that.", "The rest of the states lies in shells that aren't named, such as most elements' outer s, or in no orbital, as between the atoms. At the valence-band top and lowest empty state it is so large that the named shells are a poor description. Most metals' empty p shells aren't projected on, so their neighbours' counts and shares take in part of that weight."]}, "run_times": {"this_property": ["Our DFT code, r²SCAN+rVV10 single point with density of states (8 atoms, 5×5×5 k-mesh, 11×11×11 k-mesh for the density of states): 27 s on 16 vCPUs (Intel Xeon)."]}}